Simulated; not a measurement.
{"formula": "Fe5CoIr6", "space_group": "C2/m", "property": "relaxed structure and formation energy", "method": {"name": "r²SCAN", "program": "dft", "known_error": "On magnetic metals in our tests, it missed measured formation enthalpies by 0.08 eV per atom and volumes by 2% on average. Its competing phases and elements may have used any of our builds. Put on one zero, their energies agreed within 0.13 meV per atom in nine of ten, but about one magnetic run in fifty ended in another state."}, "notes": ["A learned potential took the relaxation's first steps, and DFT finished it. No distortion of lower symmetry was looked for, except any that an order of spins or orbitals brings, so the crystal may be unstable against one.", "The values with spin–orbit coupling rest on a further run, with no atom moved and the spins started along c. All the others leave it out.", "The hull is built from a list of measured and predicted phases of these elements, in the same method. Most of those were relaxed by a learned potential and then loosely by DFT, which in a few left the potential's cell as it was.", "In our tests the cohesive energies of 22 transition metals missed by 0.4 eV per atom on average, and a compound carries its elements' errors in proportion.", "The states at the Fermi level are averaged over about 0.1 eV.", "A label such as Fe1 counts that element's sites, in the structure's order.", "The formation energy is relative to ferromagnetic bcc Fe, ferromagnetic fcc Co (lower in r²SCAN than its usual form) and fcc Ir.", "Our list of phases has no other structure of this formula, so none was compared.", "r²SCAN puts the magnetic metals Cr, Fe and Co too low in energy beside many of their compounds, so one that has been made can seem unstable, most of all where that element is among its competing phases. In our tests, the formation energies of CoSb, Co₂P, Zr₂Co, HfCo₂, FeGe, FeSi and Cr₃Si lay about 0.1 to 0.2 eV per atom above measured ones, but those of Pt's alloys with Cr or Fe (CrPt₃, FePt, FePt₃ and Fe₃Pt) lay about as far below.", "r²SCAN can give a metal moments that are too large, or that the real one lacks, and can choose the wrong order."], "values": {"formation_energy_eV_per_atom": -0.139, "energy_above_hull_meV_per_atom": 35, "cohesive_energy_eV_per_atom": 6.04, "band_gap_eV": 0.0, "states_at_fermi_level_per_eV_per_atom": 0.56, "unenhanced_sommerfeld_coefficient_mJ_per_K2_per_mol_of_atoms": 1.32, "density_g_per_cm3": 15.59, "volume_Å3_per_atom": 13.24, "magnetic_order": "ferrimagnetic", "kind_of_order_is_decided_in_this_method": true, "net_moment_μB_per_formula_unit": 0.43, "formation_energy_with_spin_orbit_eV_per_atom": -0.137, "band_gap_with_spin_orbit_eV": 0.0, "states_at_fermi_level_with_spin_orbit_per_eV_per_atom": 0.59, "dimensions_of_bonding": 3, "is_polar": false, "nearest_neighbours_Å": {"Fe–Ir": 2.6, "Co–Ir": 2.61}, "neighbours": {"Fe1": "8 Ir at 2.61 Å, 2 Co at 2.78 Å and 2 Fe at 2.78 Å [cuboctahedron]", "Fe2": "8 Ir (2 at 2.60 and 6 at 2.61 Å) and 4 Fe (1 at 2.77 and 3 at 2.78 Å) [cuboctahedron]", "Fe3": "8 Ir (2 at 2.60 and 6 at 2.61 Å), 3 Fe (1 at 2.77 and 2 at 2.78 Å) and 1 Co at 2.78 Å [cuboctahedron]", "Co": "8 Ir at 2.61 Å and 4 Fe at 2.78 Å [cuboctahedron]", "Ir1": "2 Co at 2.61 Å, 6 Fe at 2.61 Å and 4 Ir at 2.78 Å [cuboctahedron]", "Ir2": "7 Fe (2 at 2.60 and 5 at 2.61 Å), 1 Co at 2.61 Å and 4 Ir at 2.78 Å [cuboctahedron]"}, "lowest_mixture_of_other_formulas": [{"formula": "FeIr", "space_group": "Pm-3m", "share_of_atoms": 0.611, "formation_energy_eV_per_atom": -0.2, "structure_is_by_analogy": true}, {"formula": "FeIr7", "space_group": "Fm-3m", "share_of_atoms": 0.222, "formation_energy_eV_per_atom": -0.071, "structure_is_from": "Alexandria"}, {"formula": "FeCo", "space_group": "Pm-3m", "share_of_atoms": 0.167, "formation_energy_eV_per_atom": -0.219, "structure_is_from": "the Materials Project"}], "energy_above_that_mixture_meV_per_atom": 35}, "structure": {"cell": {"a": 13.062, "b": 5.558, "c": 4.413, "beta": 97.33}, "sites": [["Fe", "2a", 0, 0, 0], ["Fe", "4i", 0.1671, 0, 0.6671], ["Fe", "4i", 0.333, 0, 0.3323], ["Co", "2b", 0, 0.5, 0], ["Ir", "4h", 0, 0.2503, 0.5], ["Ir", "8j", 0.1667, 0.2503, 0.1673]], "relaxed_in": "r²SCAN", "before_relaxation": {"source": "a calculated one from the Alexandria database", "space_group": "C2/m", "cell": {"a": 12.931, "b": 5.364, "c": 4.502, "beta": 92.4}, "sites": [["Fe", "2a", 0, 0, 0], ["Fe", "4i", 0.1667, 0, 0.666], ["Fe", "4i", 0.3324, 0, 0.3322], ["Co", "2b", 0, 0.5, 0], ["Ir", "4h", 0, 0.2518, 0.5], ["Ir", "8j", 0.1663, 0.2512, 0.166]]}}, "run_times": {"relaxation_and_ground_state": ["The learned potential PET-OMat, first guess at the structure, which DFT may not use (12 atoms): 8 s on 4 vCPUs (Intel Xeon).", "r²SCAN single point, 3 runs (12 atoms): from 12 s (243 k-points, light settings) to 24 s (60 k-points, spin-polarised) on 4 vCPUs (Intel Xeon), summing to 57 s.", "r²SCAN single point, 64 runs (spin-polarised): from 7 s (12 atoms, 324 k-points, light settings) to 4.1 min (24 atoms, 192 k-points, light settings) on 16 vCPUs, summing to 43 min.", "r²SCAN relaxation, 13 runs (12 atoms, spin-polarised): from 20 s (224 k-points, 5 steps) to 2.8 min (224 k-points, 12 steps) on 16 vCPUs, summing to 14 min.", "r²SCAN single point with band energies (12 atoms, 540 k-points, bands at 399 k-points, spin-polarised): 87 s on 16 vCPUs (Intel Xeon).", "r²SCAN single point with density of states (12 atoms, 128 k-points, 1,024-point k-mesh for the density of states, spin-polarised): 23 s on 16 vCPUs (AMD EPYC).", "r²SCAN+SOC single point with density of states (12 atoms, 128 k-points, 1,024-point k-mesh for the density of states): 1.9 min on 16 vCPUs (Intel Xeon).", "Together these used 16 vCPU-hours."]}}